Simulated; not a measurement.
{"formula": "SrF2", "space_group": "Fm-3m", "property": "an insulator's quasiparticle gap, as photoemission measures it", "method": {"name": "G₀W₀, starting from the crystal as relaxed in r²SCAN", "program": "dft", "settings": {"start": "PBE"}, "as_run": ["G₀W₀ from PBE, by the DFT code, on the structure that r²SCAN relaxed in the DFT code, with the screening's full dependence on frequency and without spin–orbit coupling or phonons."], "by_quantity": ["band gap, least direct gap: G₀W₀ from PBE"], "in_general": "One step of many-body perturbation theory corrects a starting functional's band edges for screened exchange and correlation. Excitons, phonons and spin–orbit coupling, which usually lower absorption edges, are left out. Started from r²SCAN it averaged 0.1 eV above 24 simple solids' measured gaps, and started from HSE06 0.3, scattering by 0.2. From r²SCAN, shallow filled d levels left gaps too narrow, by 1.4 eV in CuCl and 0.5 in ZnO, probably partly because our basis is incomplete. The DFT code calculates the quasiparticle levels. Our own scripts extrapolate them in plane waves and k-points, interpolate the corrections onto the crystal's denser bands, and for heavy atoms may estimate spin–orbit coupling from its effect in r²SCAN.", "caveats": ["One step of GW depends on its start. From PBE it usually leaves gaps too narrow, most with shallow filled d levels, or where it more than doubles PBE's gap."]}, "notes": ["G₀W₀ from PBE, by the DFT code, on the structure that r²SCAN relaxed in the DFT code, with the screening's full dependence on frequency and without spin–orbit coupling or phonons."], "structure": {"cell": {"a": 5.791}, "sites": [["Sr", "4a", 0, 0, 0], ["F", "8c", 0.25, 0.25, 0.25]], "relaxed_in": "r²SCAN", "starting_structure": "a measured one from the Crystallography Open Database"}, "values": {"band_gap_by_G₀W₀_from_PBE_in_eV": 10.78, "least_direct_gap_by_G₀W₀_from_PBE_in_eV": 10.89, "excess_of_the_least_direct_gap_over_the_band_gap_by_G₀W₀_from_PBE_in_eV": 0.11}, "notes_on_the_results": {"notes": ["Band gap by G₀W₀: 10.78 eV, indirect, from X to Γ. The least direct gap is 10.89 eV, at Γ.", "In PBE, G₀W₀'s two edge states lie 6.97 eV apart. With bare exact exchange in place of PBE's exchange and correlation they would lie 18.8 eV apart, so screening takes back 8.1 eV. The quasiparticles' weights Z are 0.79 at the top and 0.89 at the bottom.", "Convergence: 128 k-points, with the screening and the empty bands cut off at 100 eV, give an unconverged 9.99 eV. Extrapolating the mesh, from 64 and 128 points, changes that by −0.01 eV. Extrapolating the basis, by runs with harder PAW files and cutoffs of up to 600 eV on a coarser mesh, changes it by +0.80 eV. The numerical error is about ±0.09 eV, mostly from the basis.", "Spin–orbit coupling changes r²SCAN's gap by under 0.02 eV."], "on_the_method": {"caveats": ["The numerical error is about ±0.09 eV, mostly from the basis."], "uncertainty_of_the_calculation": {"band gap": "0.09 eV"}}}, "run_times": {"this_calculation": ["G₀W₀@PBE quasiparticle energies with their ground state, 6 runs (3 atoms): from 1 s (2×2×2 k-mesh, 122 bands, 100 eV screening cutoff) to 2.9 min (2×2×2 k-mesh, 1,632 bands, 600 eV screening cutoff) on 4 vCPUs (AMD EPYC), summing to 3.8 min.", "r²SCAN+SOC single point with band energies (3 atoms, 6×6×6 k-mesh, with a search for the band edges over many further k-points): 10 s on 4 vCPUs (Intel Xeon).", "Together these used 16 vCPU-minutes."]}}